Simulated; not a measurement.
{"material": "amorphous SiO₂/largely crystalline HfO₂ with an oxide layer of 75% P and 25% Ta", "family": "dipole layers between amorphous silica and largely crystalline hafnia", "design": {"dopant": "Ta", "codopant": "P", "share": 75}, "added_cations_1e14_per_cm2": {"P": 5.44, "Ta": 1.81}, "method": "Learned potentials made this structure. NEP89 quenched the two films, and PET-MAD relaxed them, and then, with every mass set to 25 u, melted the middle of the stack at 5000 K, held it at 3200 K for 4.5 ps, cooled it to 1400 K in 9 ps and then to 100 K, and relaxed it. r²SCAN at 500 eV (PAW, Γ point, dipole correction) then relaxed it for up to 12 steps, towards 0.12 eV/Å. Atoms tagged 0 stayed where the potentials put them, and those tagged 2 moved as one body. The undoped stacks' and crystalline oxides' values were calculated beforehand in the DFT code, with the same PAW files. A threshold shift is the vacuum step of a blank, which is the same stack with a layer of HfO₂, less this stack's. In trials with P alone, no chain of bonds joined the silica to the hafnia in 3 of 16 cells. The shift of such a cell is that of two separate faces with the oxide between them, and not of a bonded gate stack.", "check_against_measurements": "This method missed its check: for six elements, differences between mean shifts were 0.32 V off, where 0.25 was allowed and predicting no change gives 0.44. That supports a large change's direction, and not its size. The other quantities are unchecked.", "limits": "There is no silicon channel, gate metal or fixed charge, and the layer was put at the interface by hand. The potentials have no explicit long-range electrostatics. PET-MAD's energies favour large dipoles more than r²SCAN's do, so it probably exaggerates differences between layers. The slab's free faces can set its gap. The melt's height is fixed by an assumed volume for each oxide, which the added thickness mostly repeats.", "note": "This is one small glass. Its step scatters from glass to glass by 0.6 to 1.2 V, depending on the layer, so only the mean of many is a prediction. A state's shares are as the DFT code divides it among the atoms, and another division would give other shares.", "zero_of_the_shifts": "The blank only adds HfO₂ to HfO₂, which should shift nothing, yet its vacuum step lies 0.26 ± 0.05 V from that of the stack with no layer, for an unknown cause. So the zero of these shifts is unsure by about that much, and those from the blank were mostly more negative than the measured ones.", "r2SCAN": {"vacuum_step_hafnia_less_silica_eV": -2.77, "slab_gap_eV": 3.091, "highest_filled_state_shares": {"O": 0.95, "Si": 0.04, "Hf": 0.0, "P": 0.01, "Ta": 0.0}, "lowest_empty_state_shares": {"O": 0.33, "Si": 0.0, "Hf": 0.02, "P": 0.02, "Ta": 0.63}, "threshold_shift_V": 0.979, "largest_force_left_eV_per_angstrom": 0.18, "dopants": {"P": {"effective_coordination_number": 3.89, "oxygen_bond_angstrom": 1.539, "share_of_its_oxygens_on_Si": 0.13, "share_of_its_oxygens_on_Hf": 0.52}, "Ta": {"effective_coordination_number": 4.85, "oxygen_bond_angstrom": 1.941, "share_of_its_oxygens_on_Si": 0.0, "share_of_its_oxygens_on_Hf": 0.33}}, "Si_O_Si_bridges": 47, "oxygens_on_one_Si": 3, "O_O_bonds": 0}, "structure_from_the_learned_potentials": {"cell_angstrom": [10.5, 10.5, 30.0], "elements": "O O Si O Si O Si O O O O Si O Si O O Si O O O O O O Si O O O O Si O O O Si Si Si O O Si O O Si O Si O O Si Si O O Si O Si Si O Si Si O O O O O O O O O O O Si O O Si Si Hf O O Hf O Hf Hf O O O O O O Hf O Hf O O O O O Hf Hf O Hf Hf O O Hf Hf O O Hf Hf Hf O O Hf O Hf O O O O O O Hf Hf O O O Hf O Hf O O O O O O O O O O O O Hf O O O Hf Hf O O O P P O Ta P O O O O O P O O O O O O P O P Ta O O O O", "tags": "1110001100010010101011111100111101111010010011000101000010111001101101012222221122122222112122221221112112112121112222121212112111211111211211211111111111111111111111111111", "positions_angstrom": [[7.687, 3.167, 10.221], [3.466, 5.517, 9.856], [0.558, 6.247, 10.776], [10.055, 2.446, 8.872], [4.059, 4.326, 5.922], [10.076, 6.903, 7.714], [3.364, 6.267, 11.297], [8.244, 1.385, 12.294], [9.13, 8.247, 5.836], [6.52, 6.773, 7.677], [8.006, 0.011, 5.768], [4.459, 8.832, 10.375], [5.602, 4.932, 5.856], [1.937, 6.441, 5.614], [1.139, 7.321, 9.669], [5.473, 0.71, 6.505], [6.207, 5.495, 11.836], [7.048, 4.171, 7.909], [7.171, 6.78, 12.135], [9.766, 10.467, 7.62], [8.849, 0.306, 10.0], [5.509, 7.882, 9.678], [3.698, 9.637, 9.195], [3.05, 0.615, 9.286], [4.952, 3.399, 9.262], [9.763, 6.897, 11.492], [3.003, 5.303, 5.076], [2.064, 6.485, 7.24], [8.876, 0.087, 11.598], [6.678, 4.119, 12.542], [2.149, 3.328, 9.252], [4.627, 5.778, 12.205], [3.913, 1.186, 6.349], [8.309, 7.63, 11.337], [6.506, 3.938, 9.407], [5.257, 9.879, 11.321], [1.824, 5.999, 11.794], [9.46, 9.825, 6.13], [6.334, 5.326, 10.223], [7.665, 1.368, 7.962], [1.809, 9.397, 5.872], [8.056, 7.767, 9.721], [6.841, 5.403, 6.854], [6.835, 9.361, 7.881], [8.266, 9.132, 11.956], [0.606, 3.292, 9.816], [6.793, 7.977, 8.736], [0.389, 10.054, 5.347], [3.007, 0.001, 5.639], [4.956, 0.943, 11.59], [3.948, 2.685, 5.63], [3.532, 4.166, 8.971], [1.074, 7.456, 8.075], [0.328, 6.162, 5.31], [9.141, 1.09, 8.637], [9.542, 6.713, 6.188], [2.874, 1.078, 15.092], [3.537, 4.511, 7.403], [3.825, 1.368, 10.511], [6.071, 2.003, 11.557], [0.157, 4.831, 10.06], [3.166, 1.264, 7.794], [1.465, 8.93, 7.435], [0.69, 2.496, 11.236], [3.469, 7.888, 11.207], [2.218, 7.992, 5.11], [10.444, 10.496, 11.987], [7.508, 2.817, 11.832], [8.254, 5.712, 6.074], [1.573, 0.444, 9.959], [6.946, 0.243, 7.011], [1.088, 0.95, 11.436], [9.821, 8.84, 24.486], [2.817, 2.343, 22.917], [8.066, 4.747, 24.913], [8.07, 0.932, 23.398], [9.815, 2.345, 22.914], [4.568, 0.932, 23.401], [4.592, 5.256, 19.261], [7.965, 1.006, 21.226], [2.818, 7.59, 22.901], [1.069, 9.984, 24.918], [7.994, 8.847, 20.716], [8.072, 9.989, 24.919], [9.819, 5.063, 23.098], [6.32, 8.841, 24.49], [6.318, 10.317, 23.109], [1.071, 6.178, 23.381], [4.581, 1.576, 21.274], [1.086, 1.126, 21.318], [4.566, 9.988, 24.924], [0.814, 8.959, 14.47], [9.824, 7.591, 22.898], [2.82, 3.596, 24.499], [6.318, 3.599, 24.494], [8.067, 2.303, 24.87], [2.705, 2.246, 20.672], [9.817, 3.597, 24.496], [9.82, 10.317, 23.102], [0.739, 3.403, 20.12], [2.864, 7.398, 17.252], [7.85, 5.142, 19.606], [4.57, 2.301, 24.874], [8.329, 3.472, 20.564], [6.248, 7.775, 20.875], [1.069, 0.932, 23.396], [9.865, 2.133, 20.758], [1.012, 6.434, 21.225], [1.069, 7.542, 24.857], [9.744, 7.54, 20.746], [1.069, 4.741, 24.914], [1.253, 5.212, 19.562], [3.092, 4.175, 20.139], [3.385, 8.787, 18.598], [6.319, 5.064, 23.093], [8.072, 7.548, 24.852], [6.314, 2.343, 22.914], [2.821, 5.061, 23.1], [3.139, 8.095, 20.53], [8.07, 6.181, 23.379], [5.981, 4.164, 20.203], [4.57, 4.745, 24.915], [8.049, 6.392, 21.287], [2.819, 8.839, 24.489], [9.529, 1.099, 19.138], [8.117, 10.357, 19.356], [1.065, 2.298, 24.871], [4.524, 6.509, 21.172], [9.742, 3.734, 16.777], [7.156, 10.16, 17.523], [6.321, 7.594, 22.9], [1.058, 8.754, 20.054], [1.507, 5.188, 17.512], [3.019, 1.286, 19.06], [7.01, 2.049, 16.711], [4.59, 3.731, 17.801], [4.573, 7.547, 24.852], [2.888, 6.503, 19.221], [6.376, 2.343, 20.84], [2.819, 10.315, 23.105], [9.753, 5.988, 19.421], [4.809, 9.089, 20.82], [4.57, 6.18, 23.38], [2.769, 0.63, 17.247], [8.515, 4.95, 14.702], [2.736, 9.25, 16.222], [4.492, 0.962, 13.193], [9.314, 3.792, 13.956], [3.152, 0.492, 13.758], [3.228, 9.409, 13.817], [1.012, 3.842, 16.258], [4.476, 4.492, 16.459], [2.142, 0.901, 12.686], [9.072, 3.71, 12.474], [0.914, 7.75, 17.724], [8.649, 2.602, 14.711], [7.579, 4.726, 17.698], [2.188, 8.648, 14.836], [6.451, 1.313, 19.035], [0.985, 10.271, 17.935], [5.808, 4.317, 15.68], [4.426, 5.978, 17.092], [4.88, 0.735, 17.049], [1.579, 2.261, 16.914], [0.564, 8.984, 18.554], [3.22, 4.2, 15.676], [6.294, 0.939, 17.489], [7.74, 3.788, 16.116], [0.32, 3.925, 14.35], [9.537, 8.845, 18.828], [6.306, 6.566, 19.261], [2.635, 7.207, 15.116]]}, "structure_after_r2SCAN": {"cell_angstrom": [10.5, 10.5, 30.0], "elements": "O O Si O Si O Si O O O O Si O Si O O Si O O O O O O Si O O O O Si O O O Si Si Si O O Si O O Si O Si O O Si Si O O Si O Si Si O Si Si O O O O O O O O O O O Si O O Si Si Hf O O Hf O Hf Hf O O O O O O Hf O Hf O O O O O Hf Hf O Hf Hf O O Hf Hf O O Hf Hf Hf O O Hf O Hf O O O O O O Hf Hf O O O Hf O Hf O O O O O O O O O O O O Hf O O O Hf Hf O O O P P O Ta P O O O O O P O O O O O O P O P Ta O O O O", "tags": "1110001100010010101011111100111101111010010011000101000010111001101101012222221122122222112122221221112112112121112222121212112111211111211211211111111111111111111111111111", "positions_angstrom": [[7.419, 2.997, 10.294], [3.432, 5.586, 9.815], [0.526, 6.277, 10.762], [10.055, 2.446, 8.872], [4.059, 4.326, 5.922], [10.076, 6.903, 7.714], [3.323, 6.323, 11.26], [8.181, 1.373, 12.275], [9.13, 8.247, 5.836], [6.52, 6.773, 7.677], [8.006, 0.011, 5.768], [4.465, 8.848, 10.353], [5.602, 4.932, 5.856], [1.937, 6.441, 5.614], [1.117, 7.355, 9.673], [5.473, 0.71, 6.505], [6.163, 5.541, 11.794], [7.048, 4.171, 7.909], [7.141, 6.806, 12.117], [9.766, 10.467, 7.62], [8.876, 0.308, 10.005], [5.49, 7.874, 9.657], [3.685, 9.672, 9.205], [3.066, 0.659, 9.316], [4.885, 3.42, 9.29], [9.746, 6.91, 11.515], [3.003, 5.303, 5.076], [2.064, 6.485, 7.24], [8.868, 0.098, 11.602], [6.563, 4.171, 12.53], [2.116, 3.368, 9.27], [4.589, 5.837, 12.156], [3.913, 1.186, 6.349], [8.296, 7.646, 11.336], [6.442, 3.931, 9.394], [5.33, 9.864, 11.282], [1.796, 6.017, 11.774], [9.46, 9.825, 6.13], [6.354, 5.337, 10.192], [7.665, 1.368, 7.962], [1.809, 9.397, 5.872], [8.052, 7.779, 9.725], [6.841, 5.403, 6.854], [6.835, 9.361, 7.881], [8.282, 9.139, 11.967], [0.561, 3.35, 9.794], [6.793, 7.977, 8.736], [0.389, 10.054, 5.347], [3.007, 0.001, 5.639], [4.87, 0.837, 11.751], [3.948, 2.685, 5.63], [3.488, 4.21, 8.97], [1.074, 7.456, 8.075], [0.328, 6.162, 5.31], [9.141, 1.09, 8.637], [9.542, 6.713, 6.188], [2.673, 1.128, 15.171], [3.537, 4.511, 7.403], [3.861, 1.351, 10.586], [5.885, 1.951, 12.098], [0.099, 4.886, 10.017], [3.166, 1.264, 7.794], [1.465, 8.93, 7.435], [0.57, 2.601, 11.235], [3.439, 7.944, 11.196], [2.218, 7.992, 5.11], [10.438, 10.558, 12.016], [7.321, 2.77, 11.93], [8.254, 5.712, 6.074], [1.588, 0.553, 10.011], [6.946, 0.243, 7.011], [1.021, 1.077, 11.449], [9.353, 9.155, 24.632], [2.349, 2.658, 23.063], [7.598, 5.062, 25.058], [7.601, 1.248, 23.543], [9.347, 2.66, 23.06], [4.1, 1.248, 23.546], [4.14, 5.516, 19.397], [7.511, 1.29, 21.38], [2.349, 7.906, 23.047], [0.601, 10.3, 25.064], [7.525, 9.125, 20.884], [7.604, 10.304, 25.064], [9.351, 5.378, 23.244], [5.851, 9.157, 24.636], [5.849, 10.633, 23.254], [0.602, 6.494, 23.526], [4.117, 1.857, 21.412], [0.622, 1.434, 21.472], [4.097, 10.303, 25.069], [0.073, 9.349, 14.925], [9.356, 7.906, 23.044], [2.351, 3.911, 24.645], [5.85, 3.914, 24.64], [7.598, 2.618, 25.016], [2.247, 2.508, 20.776], [9.349, 3.912, 24.642], [9.352, 10.632, 23.248], [0.271, 3.687, 20.21], [2.34, 7.564, 17.354], [7.391, 5.395, 19.729], [4.102, 2.616, 25.02], [7.857, 3.755, 20.741], [5.797, 8.03, 21.006], [0.601, 1.247, 23.542], [9.41, 2.436, 20.894], [0.537, 6.701, 21.363], [0.6, 7.858, 25.002], [9.277, 7.802, 20.886], [0.601, 5.056, 25.06], [0.793, 5.498, 19.673], [2.628, 4.44, 20.259], [2.884, 9.047, 18.685], [5.851, 5.379, 23.238], [7.603, 7.864, 24.998], [5.846, 2.659, 23.06], [2.352, 5.376, 23.246], [2.703, 8.396, 20.616], [7.601, 6.497, 23.524], [5.515, 4.445, 20.378], [4.102, 5.06, 25.06], [7.588, 6.667, 21.434], [2.35, 9.155, 24.634], [9.094, 1.372, 19.295], [7.677, 10.64, 19.534], [0.596, 2.613, 25.017], [4.075, 6.801, 21.319], [9.406, 3.961, 16.886], [6.726, 10.399, 17.718], [5.853, 7.909, 23.046], [0.632, 9.064, 20.25], [1.144, 5.439, 17.636], [2.534, 1.537, 19.172], [6.588, 2.247, 16.795], [4.232, 4.009, 17.945], [4.104, 7.863, 24.998], [2.455, 6.772, 19.363], [5.917, 2.625, 20.98], [2.35, 10.631, 23.251], [9.281, 6.254, 19.566], [4.388, 9.371, 20.883], [4.101, 6.495, 23.525], [2.367, 0.784, 17.36], [8.171, 5.037, 14.754], [2.246, 9.402, 16.342], [4.238, 0.491, 13.272], [9.011, 3.858, 14.077], [2.819, 0.489, 13.834], [2.4, 9.452, 13.88], [0.686, 4.049, 16.36], [4.126, 4.753, 16.588], [2.01, 1.215, 12.758], [8.889, 3.681, 12.598], [0.435, 7.961, 17.989], [8.343, 2.704, 14.881], [7.233, 4.816, 17.865], [1.438, 8.871, 15.054], [6.04, 1.633, 19.163], [0.537, 10.505, 18.07], [5.472, 4.604, 15.836], [3.99, 6.246, 17.188], [4.462, 0.958, 17.236], [1.24, 2.436, 16.939], [0.127, 9.25, 18.746], [2.882, 4.418, 15.804], [5.881, 1.183, 17.637], [7.406, 3.962, 16.224], [0.007, 4.073, 14.491], [9.102, 9.129, 19.048], [5.86, 6.812, 19.386], [1.753, 7.384, 15.316]]}, "run_times": ["melt and quench of 2 cells with the learned potential PET-MAD, 64 runs (172 atoms): 2,113 to 5,304 s each on 4 vCPUs (AMD EPYC, Intel Xeon).", "r²SCAN relaxation, 128 runs (172 atoms): 117 to 1,075 s each on 16 vCPUs (AMD EPYC, Intel Xeon).", "HSE06 single point, 4 runs (172 atoms): 440 to 732 s each on 16 vCPUs (AMD EPYC, Intel Xeon)."]}